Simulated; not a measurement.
{"formula": "Rb2EuCl5", "space_group": "Pnma", "property": "magnetic ground state among collinear orders", "method": {"name": "r²SCAN+rVV10", "program": "dft", "known_error": "On compounds whose moments are Eu's in our tests, it told rightly whether a magnet has a net moment or is an antiferromagnet in 40 of 65, gave a net moment to 25 of the 51 antiferromagnets, and gave moments to all 6 that have no magnetic order. Its competing phases and elements may have used any of our builds. Put on one zero, their energies agreed within 0.13 meV per atom in nine of ten, but about one magnetic run in fifty ended in another state."}, "notes": ["The moments are spins alone, and a site's is that within a sphere whose radius is about 0.4 of its atom's shortest bond.", "A label such as Cl1 counts that element's sites, in the structure's order.", "r²SCAN puts Eu's filled 4f levels too high, which narrows the gap of a compound of divalent Eu or closes it, and its volume can be 5% too small. It also binds trivalent Eu too weakly, by about 0.6 eV for each Eu atom beyond its usual error, in our test against measurement.", "Beside the open 4f shell of trivalent Ce, Eu or Yb, the gap in r²SCAN+rVV10 usually opens at the 4f levels, and was 4 to 8 times too narrow in our tests on five oxides."], "caution": "Some of these results are doubtful; see the notes after them.", "structure": {"cell": {"a": 12.888, "b": 8.897, "c": 8.012}, "sites": [["Rb", "8d", 0.1688, 0.0082, 0.0659], ["Eu", "4c", 0.0035, 0.25, 0.565], ["Cl", "4c", 0.0087, 0.25, 0.9115], ["Cl", "4c", 0.1824, 0.25, 0.3883], ["Cl", "4c", 0.2993, 0.25, 0.85], ["Cl", "8d", 0.0718, 0.5411, 0.6669]], "relaxed_in": "r²SCAN+rVV10", "starting_structure": "a calculated one from the Materials Project"}, "values": {"magnetic_order": "ferromagnetic", "kind_of_order_is_decided_in_this_method": false, "net_moment_μB_per_formula_unit": 6.0, "magnetisation_T": 0.3, "site_moments_μB": {"Eu": 6.17, "Cl1": -0.05, "Cl2": -0.04, "Cl3": -0.05, "Cl4": -0.06}, "list_of_orders": [{"order": "parallel spins", "energy_meV_per_magnetic_atom": 0}, {"order": "spins opposed in none of the Eu–Eu pairs at 4.57 Å and half at 7.09 Å", "energy_meV_per_magnetic_atom": 0.2}, {"order": "spins opposed in none of the Eu–Eu pairs at 4.57 Å and all at 7.09 Å", "energy_meV_per_magnetic_atom": 0.6}, {"order": "spins opposed in half of the Eu–Eu pairs at 4.57 Å and none at 7.09 Å", "energy_meV_per_magnetic_atom": 0.9}, {"order": "spins opposed in all of the Eu–Eu pairs at 4.57 Å and none at 7.09 Å", "energy_meV_per_magnetic_atom": 2.1}]}, "ground_state": {"method": "r²SCAN+rVV10", "program": "dft", "energy_above_hull_meV_per_atom": 0}, "notes_on_the_results": {"notes": ["By their coarse meshes of k-points, the list's energies can be several meV off.", "Its Eu has a moment of about 6 μB, which marks it as trivalent, or nearly so. The real trivalent ion has no moment in its ground state, since its orbital moment, which is left out here, cancels its spin. r²SCAN+rVV10 also puts its one empty majority-spin 4f level at or just above the Fermi level, which closes any real gap or makes it far too narrow.", "The magnetic order is undecided, since the lowest states are too close to rank with confidence. One of them has opposed spins and no net moment, and the values are for another.", "This is the lowest state found from nine collinear starts. The list's distances and energies, per Eu, are from rougher runs with fewer k-points, on the structure relaxed from parallel spins. With the full k-points, and relaxed only where that promised a gain, the best other state lies 0.2 meV per Eu higher. In the rougher runs, an opposed order at +1.1 meV per Eu has a gap in r²SCAN+rVV10 that is 0.10 eV wider than parallel spins'. The list leaves out further states, from +1.0 up."]}}